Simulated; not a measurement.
{"formula": "KNO3", "space_group": "R3m", "property": "piezoelectric response", "method": {"name": "r²SCAN, from the Berry phases and stresses of strained cells, the Born charges and the vibrations at Γ, at 0 K", "program": "dft", "known_error": "In our tests of r²SCAN on three crystals like wurtzite, d₃₃ was 2 to 20% from the measured one, and a soft crystal's coefficients, or those whose electrons' and atoms' parts largely cancel, can be much further off."}, "notes": ["The coefficients are the independent ones of one domain, in Voigt's notation, with x along a and y in the plane of a and b. e is for a held strain, and d for a free crystal. Both change sign in the inverted crystal.", "The remaining notes are on the crystal's structure and ground state.", "The gap in r²SCAN is typically 20 to 30% too narrow, by our tests."], "values": {"largest_longitudinal_e_C_per_m2": 0.29, "largest_longitudinal_d_pC_per_N": 26.0, "largest_shear_d_pC_per_N": 27.2, "size_of_hydrostatic_d_pC_per_N": 17.9, "largest_longitudinal_g_mV_m_per_N": 637, "largest_thickness_coupling_k2_percent": 14.1, "largest_shear_thickness_coupling_k2_percent": 11.7, "largest_clamped_film_e31f_C_per_m2": 0.23, "largest_harvesting_figure_GPa": 1.4, "e_C_per_m2": {"e15": 0.09, "e22": 0.03, "e31": -0.05, "e33": -0.29}, "d_pC_per_N": {"d15": 15.1, "d22": -1.7, "d31": 4.1, "d33": -26.0}, "elastic_constants_GPa": {"C11": 49.0, "C12": 16.7, "C13": 12.3, "C33": 14.9, "C44": 7.0, "C14": -5.6}}, "structure": {"cell": {"a": 5.446, "c": 8.827}, "sites": [["K", "3a", 0, 0, 0], ["N", "3a", 0, 0, 0.4362], ["O", "9b", 0.1329, 0.8671, 0.4348]], "relaxed_in": "r²SCAN", "starting_structure": "a measured one from the Crystallography Open Database"}, "ground_state": {"method": "r²SCAN", "program": "dft", "energy_above_hull_meV_per_atom": 0, "magnetic_order": "none"}, "notes_on_the_results": {"notes": ["The longitudinal e is largest in size along c, at −0.29 C/m². Of that, +0.03 comes from the electrons with the atoms held, and −0.32 from the atoms' shifts, which follow the vibration at 127 cm⁻¹ (61% K and 30% O, by kinetic energy).", "A plate's most nearly longitudinal thickness vibration has a coupling k² of up to 14.1%, with the plate's normal along c. Along it, the static permittivity with the cell held is 3.8, and the stiffness against stretching is 15 GPa. A shear thickness vibration's k² is up to 11.7%, with the normal along (x, y, z) = (0.00, 0.43, 0.90). Its motion is along (x, y, z) = (0.00, −0.61, 0.79), with an e of 0.18 C/m² in size and a stiffness at zero field of 7.3 GPa. The static permittivity along that normal is 4.0.", "In a film that its substrate holds in the plane, the transverse coefficient e₃₁,f, which is the charge on its faces for a stretch in the plane, is up to 0.23 C/m² in size, with the film's normal along (x, y, z) = (0.00, −0.67, 0.75). With that normal, e₃₁,f is −0.23 C/m² for a stretch along (x, y, z) = (0.00, 0.75, 0.67), against +0.08 for one across that. Of the −0.23, −0.05 comes from the electrons with the atoms held, and −0.18 from the atoms' shifts, to which the vibration at 127 cm⁻¹ (61% K and 30% O, by kinetic energy) gives −0.16. The harvesting figure e₃₁,f²/ε is up to 1.4 GPa, with the normal along (x, y, z) = (0.00, −0.67, 0.74), where the film's relative permittivity is 4.4.", "In size, the largest longitudinal d is 26.0 pC/N, along c. The largest voltage coefficient g of a plate with electrodes on its faces, which is d over the free crystal's permittivity, both along its normal, is 637 mV m/N, along c. The largest shear coefficient of any cut is 27.2 pC/N in size, with the field along (x, y, z) = (0.00, −0.54, 0.84), and the shear in a plane that contains the field. The hydrostatic coefficient, which is the polarisation that an equal pressure on all sides gives, is 17.9 pC/N in size. For a field along the polar axis, in whichever sense gives the larger result, the least of the three principal strain coefficients is −4.1 pC/N."]}, "run_times": {"this_property": ["r²SCAN DFPT Γ-point phonons, permittivity and Born charges with their ground state (5 atoms, 175 k-points, further k-points of its own for the field's response): 18 s on 4 vCPUs (AMD EPYC).", "r²SCAN single point with Berry-phase polarisation, 5 runs (5 atoms, 6×6×6 k-mesh): 6 to 9 s each on 4 vCPUs (AMD EPYC), summing to 35 s.", "Together these used 3.5 vCPU-minutes."]}}